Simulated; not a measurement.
{"formula": "KGd(BH4)4", "space_group": "P2_1/c", "property": "magnetic ordering temperature, exchange couplings and magnons", "method": {"name": "r²SCAN fit to collinear orders' energies, with a classical Monte Carlo", "program": "The DFT code and UppASD 6.0.2", "known_error": "Our tests had too few crystals with such spins to give its error."}, "notes": ["These values belong to the calculated collinear order, which may well not be the real one, and another order would have others.", "The couplings are from the energies of collinear orders, with the relaxed crystal held. 17 runs were made, in cells of up to 88 atoms. The k-meshes have 12 to 24 points.", "The model leaves out anisotropy, which can hold a collinear order against a small gain.", "The Curie–Weiss temperature is much rougher than an ordering temperature, and can have the wrong sign where couplings compete.", "A coupling's neighbours are the number of such pairs that an atom of its first site has, on average.", "With the same couplings, quantum spins S would have mean-field and Curie–Weiss temperatures (S + 1)/S times as large as these classical ones.", "The model leaves out the spins' dipolar energy, which matters where they order at a few kelvin.", "The remaining notes are on the crystal's structure and ground state.", "The gap in r²SCAN is typically 20 to 30% too narrow, by our tests.", "r²SCAN can choose the wrong magnetic order, or give one to a crystal that really has none."], "caution": "Some of these results are doubtful; see the notes after them.", "values": {"curie_temperature_K": null, "mean_field_temperature_K": null, "curie_weiss_temperature_K": 0.25, "model_keeps_the_order": false, "magnon_bandwidth_meV": null, "mean_spins_with_what_they_induce_μB": {"Gd": 7.0}, "chief_couplings": [{"pair": "Gd–Gd", "distance_Å": 5.37, "neighbours": 4, "J_meV": 0.02}, {"pair": "Gd–Gd", "distance_Å": 6.86, "neighbours": 2, "J_meV": 0.0}, {"pair": "Gd–Gd", "distance_Å": 8.27, "neighbours": 2, "J_meV": 0.0}, {"pair": "Gd–Gd", "distance_Å": 8.51, "neighbours": 4, "J_meV": 0.0}, {"pair": "Gd–Gd", "distance_Å": 8.56, "neighbours": 2, "J_meV": 0.0}, {"pair": "Gd–Gd", "distance_Å": 9.07, "neighbours": 2, "J_meV": 0.0}]}, "structure": {"cell": {"a": 8.562, "b": 6.861, "c": 8.269, "beta": 114.83}, "sites": [["K", "2a", 0, 0, 0], ["Gd", "2d", 0.5, 0, 0.5], ["B", "4e", 0.2232, 0.1943, 0.3591], ["B", "4e", 0.3333, 0.7085, 0.2451], ["H", "4e", 0.0917, 0.2828, 0.2808], ["H", "4e", 0.196, 0.4794, 0.8753], ["H", "4e", 0.182, 0.6848, 0.1553], ["H", "4e", 0.3103, 0.2557, 0.5092], ["H", "4e", 0.3139, 0.2027, 0.2769], ["H", "4e", 0.3648, 0.6972, 0.4046], ["H", "4e", 0.3831, 0.6344, 0.7125], ["H", "4e", 0.4181, 0.5764, 0.2219]], "relaxed_in": "r²SCAN", "starting_structure": "a calculated one from the Open Quantum Materials Database"}, "ground_state": {"method": "r²SCAN", "program": "dft", "energy_above_hull_meV_per_atom": 13, "magnetic_order": "ferromagnetic", "kind_of_order_is_decided_in_this_method": false}, "notes_on_the_results": {"notes": ["They are fitted to E = −Σ J e·e over pairs of unit vectors, so a positive J favours parallel spins. There are 6 couplings, out to 9.1 Å, which take in those of longer bonds. The fit misses the energies by 0.00 meV per spin, where those energies span 0.06 meV per spin.", "All of one atom's couplings add up to: Gd +0.07 meV.", "Cooled in UppASD, the model ends in another collinear order, under 0.01 meV per spin below this order. That gain is 1.8% of the cooled state's energy. In that state the Gd–Gd pairs at 8.51 Å that are parallel in this order have a mean cosine of −1.00, and the Gd–Gd pairs at 8.56 Å that are parallel in this order have a mean cosine of −1.00.", "In a classical Monte Carlo (UppASD) the cooled state orders at 0.14 K, against 0.26 K in mean field. Since that state isn't the collinear order that was calculated, neither of its temperatures is given as a value. In one direction its order has next to no stiffness, since its layers or chains are hardly coupled or since couplings cancel, and a lone layer or chain of such spins never quite orders. So the Monte Carlo's figure is only an estimate: the temperature at which the order spreads across the finite sample that was simulated, or across one of its layers. Whether and where the real crystal orders would depend on its anisotropy and on quantum fluctuations, which are left out.", "The remaining notes are on the crystal's structure and ground state.", "The crystal's relaxation moved far from the starting structure.", "The magnetic order is undecided, since the lowest states are too close to rank with confidence.", "The gap depends on the order: in r²SCAN and on the same k-points, another state, with opposed spins and no net moment, has a gap that is 0.11 eV wider."]}, "run_times": {"this_property": ["r²SCAN single point, 17 runs (spin-polarised): from 10 s (44 atoms, 24 k-points) to 47 s (88 atoms, 12 k-points) on 16 vCPUs (Intel Xeon), summing to 6.3 min.", "UppASD, classical Heisenberg Monte Carlo temperature scan with the model's ground state (2 spins and 16 couplings per cell, supercells of some thousands of spins): 34 s on 16 vCPUs (AMD EPYC).", "Together these used 1.8 vCPU-hours."]}}